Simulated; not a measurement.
{"formula": "CsSb(PO4)2", "space_group": "P-3", "property": "point defect", "of": {"defect": "interstitial Sb"}, "method": {"name": "r²SCAN supercell at one k-point, searched from several starting structures in PBEsol, corrected for its size, and set against HSE06's band edges", "program": "VASP 6.6.1, with our DFT code for the band edges and the permittivity, and pydefect 0.10.1 for the correction"}, "notes": ["Charges from +3 to −3 were calculated, in a supercell of 48 atoms whose images lie 9.7 Å apart. There, at one mean-value k-point, away from Γ, VASP relaxed 18 defect structures with PBEsol, and then, with r²SCAN, the best at each charge that the defect held. A relaxation stops, often at its first step in the second functional, once it is predicted to gain under 4 meV more in the first or 8 meV in the second, and that gain is counted. One that runs out of steps may have up to 50 meV left. The size correction (after Kumagai and Oba) uses a static permittivity of 6.0 to 6.7 by axis.", "The remaining notes are on the crystal's structure and ground state.", "The gap in r²SCAN is typically 20 to 30% too narrow, by our tests."], "caution": "Some of these results are doubtful; see the notes after them.", "values": {"stable_charges": null, "transition_levels": null, "formation_energy_with_fermi_level_at_valence_band_top_eV": null, "formation_energy_with_fermi_level_in_mid_gap_eV": null}, "structure": {"cell": {"a": 4.851, "c": 9.269}, "sites": [["Cs", "1a", 0, 0, 0], ["Sb", "1b", 0, 0, 0.5], ["P", "2d", "1/3", "2/3", 0.3123], ["O", "2d", "1/3", "2/3", 0.1528], ["O", "6g", 0.0551, 0.3498, 0.3745]], "relaxed_in": "r²SCAN", "starting_structure": "a measured one from the Crystallography Open Database"}, "ground_state": {"method": "r²SCAN", "program": "our DFT code", "energy_above_hull_meV_per_atom": 0, "magnetic_order": "none"}, "notes_on_the_results": {"notes": ["The band edges are HSE06's, by our DFT code, 5.2 eV apart. Aligned by the mean electrostatic potential, HSE06's valence-band top lies 0.84 eV below r²SCAN's, and its conduction-band bottom 0.40 eV above r²SCAN's, whose gap is 4.00 eV with the supercell's settings. These values leave out spin–orbit coupling, which hardly changes the ground state's gap. Unless it is said below, a deep level stays put while those edges move, so its depth changes by that edge's shift.", "The defect's levels aren't settled, since at a charge of 0, −1, −2 and −3 the whole cell rearranged. Started from the same rearrangement, the perfect supercell gains nothing that matters in PBEsol, so the rearrangement is the defect's own, and reaches too far for this cell.", "The study goes on without counting those runs of the defect, so none of the numbers below is settled. That leaves no calculated state at a charge of 0, −2 and −3, though one there may be stable. It may lie far lower, so any formation energy below may be far too high, and any charge beyond those that were calculated is a guess. As the Fermi level rises through the gap, the defect's charge goes from +3 to +1, then −1. (+3/+1) lies 2.01 eV above the valence-band top and 3.23 eV below the conduction-band bottom. It takes more than one electron at once (negative U), and there the charge +2 lies 0.34 eV higher. (+1/−1) isn't settled: at a charge of 0, a state that holds its electron may be missing. Whatever that state's energy, the charges +1 and −1 cross 4.85 eV above the valence-band top and 0.39 eV below the conduction-band bottom, so the donor level is at least that deep. The charge of −1 may not be stable at all, since the state at a charge of 0 may lie lower.", "At a charge of +3, it has 4 O at 2.17 to 2.34 Å, and 3 O atoms have moved 0.6 to 0.7 Å towards it. At a charge of +1, it has 4 O at 2.11 to 2.30 Å, and 2 O atoms have moved 1.0 to 1.1 Å towards it. At a charge of −1, it has 1 O at 1.83 Å, and one Cs atom has moved 2.8 Å away from it.", "Formation energy, not settled: 2.69 eV with the Fermi level in mid-gap (−3.95 eV at the valence-band top and 4.53 eV at the conduction-band bottom), under the conditions of growth that favour the defect most, with a chemical potential, counted from the element at 0 K, of −1.09 eV for Sb, in equilibrium with solid CsPO₃ from the Materials Project, solid SbPO₄ from the Materials Project and solid Cs₂Sb₃O(PO₄)₃. Under the conditions that favour it least, it costs 2.66 eV more. Where the energy is below zero, the defect would form until it had moved the Fermi level.", "At a charge of +3 the defect can capture an electron from the conduction-band bottom, which frees 2.89 eV. Its luminescence isn't settled, since its levels aren't, so these numbers are only for information. The atoms then move, by 8.1 amu^½ Å in mass-weighted distance, and give 1.01 eV to phonons, so the emission peaks at 1.89 eV. Of that relaxation, 0.19 eV is the correction for the cell's size, mostly for the ions' polarisation beyond it. The motion and its forces are only those within the cell. By the forces that set off that motion, the phonons' mean energy is 52 meV, and so the Huang–Rhys factor is 20. That makes the band 0.54 eV wide at half its height in the cold, and 0.61 eV at 300 K. The two states' parabolas cross 0.88 eV up, which is the classical barrier to capture without light. Any error in HSE06's gap passes into these energies. This capture is at the level (+3/+2), 2.35 eV above the valence-band top and 2.89 eV below the conduction-band bottom. That isn't among the levels above, since the state at a charge of +2 misses being stable by 0.34 eV where it comes nearest. In that state, with one unpaired electron and 49% of the atoms' spin on one Sb and one O, it has 4 O at 2.14 to 2.32 Å, and 2 O atoms have moved 0.7 to 0.9 Å towards it.", "At a charge of +3, +1, 0, −1, −2 and −3 at least one starting structure didn't settle, or rearranged the whole cell, and is left out. The search stops at a charge of +3, though the defect has more electrons to lose. So a level may be missing, and the formation energy too high where the Fermi level is low.", "These further numbers aren't settled. States at a charge of 0, −1, −2 and −3 aren't counted, since the whole cell rearranged. If they are counted, then by r²SCAN's own states, at +3, +2, +1, 0, −1, −2 and −3, (+1/−1) lies 2.14 eV below the conduction-band bottom, the metastable (+1/0) lies 1.73 eV below the conduction-band bottom, (−1/−3) lies 1.63 eV below the conduction-band bottom, the uncounted state at a charge of 0 misses being stable by 0.41 eV and the uncounted state at a charge of −2 misses being stable by 0.82 eV.", "Each charge's spin was chosen at a k-point that splits degenerate levels, and in PBEsol unless another came close there, so a higher one may be the true one. Only its likeliest places were calculated, so a lower one may have been missed. At a charge of −1 it has pushed one Cs so far that it may have taken that atom's site, and left that atom as the interstitial. The two may then cost less apart. Only the nearest neighbours are listed, so longer bonds may be left out."], "on_the_method": {"known_error": "This sort of defect wasn't checked systematically, but donors' levels deeper than 0.1 eV were 0.4 eV from measured ones on average, and anion vacancies' 0.6 eV; formation energies were 0.5 eV off for Schottky and Frenkel pairs, nearly all in halides, and a like calculation of neutral oxygen vacancies was 0.8 eV off."}}, "run_times": {"this_property": ["Our DFT code, r²SCAN single point (12 atoms, 75 k-points): 6 s on 4 vCPUs (AMD EPYC).", "Our DFT code, HSE06 single point with band energies (12 atoms, 32 k-points, bands at 1 k-point): 22 s on 16 vCPUs (AMD EPYC).", "Our DFT code, r²SCAN single point with band energies (12 atoms, 144 k-points, bands at 4 k-points): 9 s on 4 vCPUs (AMD EPYC).", "Our DFT code, r²SCAN DFPT Γ-point phonons, permittivity and Born charges with their ground state (12 atoms, 75 k-points, further k-points of its own for the field's response): 21 s on 16 vCPUs (AMD EPYC).", "pydefect, finite-size charge corrections, 25 runs: 2 to 3 s each on 4 vCPUs (AMD EPYC), summing to 63 s.", "Its runs, timed or not, include those on the perfect crystal, and any on an element, but not those behind its hull of competing phases."]}}